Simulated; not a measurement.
{"formula": "Na2MgGeO4", "space_group": "Pc", "property": "orbital make-up of the electronic states", "method": {"name": "r²SCAN, with Löwdin's projections of the states", "program": "our DFT code", "known_error": "In our tests on 61 crystals, our DFT code and VASP agreed within 0.05 eV on a centre and 1 point on a share nine times in ten, but another choice of orbitals often changes a share by 10 to 60% of itself, and typically moves a centre by 0.1 eV, or by 0.3 for an early metal's d and 0.7 for a metal's p."}, "notes": ["Our DFT code projects the states on free atoms' orbitals, made orthogonal by Löwdin's method, and our own script averages over energy, so counts and shares are approximate.", "A shell's centre is the mean energy of the middle 80% of its filled states, over all its element's atoms, and its marks are the means around their 10% and 90% points. Its count includes its share of the bonds, so a formally empty shell has one too.", "What a shell has below the lowest energy that is counted, as in the 2s bands of N, O and F, is left out, so its count can be short.", "Energies are from the valence-band top, and states are counted down to −12 eV, or −17 for Ge 4s. A shell may have gaps between its marks, so its centre is a mean and needn't be a level. Weight in a distant band can pull a mark far out, and the centre too.", "The shares of the highest filled and the lowest empty state are means over any states that are degenerate with them. Those within 0.3 eV can differ, since a flatter band nearby can outweigh that state.", "The remaining notes are on the crystal's structure and ground state.", "The gap in r²SCAN is typically 20 to 30% too narrow, by our tests."], "caution": "Some of these results are doubtful; see the notes after them.", "values": {"filled_shells": {"Ge 4s": {"electrons_per_atom": 0.5, "centre_eV": -5.87, "lower_mark_eV": -6.0, "upper_mark_eV": -5.8}, "Ge 4p": {"electrons_per_atom": 1.0, "centre_eV": -3.04, "lower_mark_eV": -3.4, "upper_mark_eV": -2.1}, "O 2p": {"electrons_per_atom": 5.2, "centre_eV": -1.36, "lower_mark_eV": -3.8, "upper_mark_eV": -0.2}}, "shares_within_0.3_eV_of_the_valence_band_top_percent": {"O 2p": 98, "the rest": 2}, "shares_within_0.3_eV_of_the_conduction_band_bottom_percent": {"O 2p": 7, "Ge 4s": 6, "the rest": 87}, "shares_of_the_highest_filled_state_percent": {"O 2p": 99, "the rest": 1}, "shares_of_the_lowest_empty_state_percent": {"Ge 4s": 6, "O 2p": 4, "the rest": 90}}, "structure": {"cell": {"a": 5.33, "b": 5.625, "c": 8.89, "beta": 126.78}, "sites": [["Na", "2a", 0, 0.1731, 0], ["Na", "2a", 0.2534, 0.3204, 0.7554], ["Mg", "2a", 0.7367, 0.3165, 0.2499], ["Ge", "2a", 0.4853, 0.1833, 0.5027], ["O", "2a", 0.1305, 0.2072, 0.4749], ["O", "2a", 0.4243, 0.2938, 0.2982], ["O", "2a", 0.5942, 0.1187, 0.031], ["O", "2a", 0.7715, 0.3477, 0.704]], "relaxed_in": "r²SCAN", "starting_structure": "a calculated one from the Materials Cloud three-dimensional crystals database, as copied in the data set Massive Atomic Diversity"}, "ground_state": {"method": "r²SCAN", "program": "our DFT code", "energy_above_hull_meV_per_atom": 0, "magnetic_order": "none"}, "notes_on_the_results": {"notes": ["The rest of the states lies in shells that aren't named, such as most elements' outer s, or in no orbital, as between the atoms. At the conduction-band bottom it is so large that the named shells are a poor description. Most metals' empty p shells aren't projected on, so their neighbours' counts and shares take in part of that weight."]}, "run_times": {"this_property": ["Our DFT code, r²SCAN single point with density of states (16 atoms, 100 k-points, 880-point k-mesh for the density of states): 40 s on 16 vCPUs (AMD EPYC)."]}}